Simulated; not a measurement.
{"formula": "RbGdW2O8", "space_group": "C2/c", "property": "refractive index and optical absorption", "method": {"name": "r²SCAN by independent particles, moved to HSE06's gap, without excitons, local fields, phonons or spin–orbit coupling", "program": "dft", "known_error": "We have no test on magnets, and in our tests on 54 other crystals with direct gaps over 1.2 eV, it missed the refractive index measured below the gap by 3% on average."}, "notes": ["In a magnet one shift for all transitions is crude, and those within an ion's own shell, which colour many such crystals, are missing. If p, d or f levels of W form a band edge, spin–orbit coupling mixes them, which can brighten a weak or forbidden transition, though not one that parity forbids, and can shrink the spread between polarisations. r²SCAN misplaces the f levels of Gd, so the transitions from or to them are unreliable.", "The onsets share the error of HSE06's gap. In our tests on 35 oxides of early transition metals to which it gave over 4 eV, HSE06's gap was always wider than the measured one, mostly an edge of absorption, by 1.0 eV on average.", "Coordinates of k are in the reciprocal axes of the conventional cell.", "The remaining notes are on the crystal's structure and ground state.", "In a wide-gap oxide of Ti, V, Nb, Ta, Mo or W, the gap in r²SCAN is typically 0 to 15% below the measured edge of absorption, by our tests.", "r²SCAN can choose the wrong magnetic order, or give one to a crystal that really has none."], "caution": "The crystal's structure or ground state is in some doubt; see the notes after the results.", "structure": {"cell": {"a": 10.729, "b": 10.537, "c": 7.604, "beta": 130.53}, "sites": [["Rb", "4e", 0, 0.1977, 0.25], ["Gd", "4e", 0, 0.7726, 0.25], ["W", "8f", 0.1942, 0.499, 0.732], ["O", "8f", 0.0237, 0.3931, 0.9719], ["O", "8f", 0.1301, 0.0785, 0.6939], ["O", "8f", 0.1881, 0.4291, 0.4379], ["O", "8f", 0.2273, 0.1569, 0.1317]], "relaxed_in": "r²SCAN", "starting_structure": "a measured one from the Crystallography Open Database"}, "values": {"refractive_index_at_long_wavelengths": 2.07, "electronic_permittivity": 4.28, "refractive_index_at_589_nm": 2.12, "refractive_index_at_589_nm_by_polarisation": {"at 61° from c": 2.08, "at 21° from a": 2.13, "along b": 2.14}, "birefringence_at_long_wavelengths": 0.049, "birefringence_at_589_nm": 0.053, "abbe_number": 31, "onset_of_direct_absorption_at_1_per_μm_eV": 5.31, "onset_above_band_gap_eV": 0.11, "onset_of_direct_absorption_at_10_per_μm_eV": 5.44, "direct_absorption_at_589_nm_per_μm": 0, "efficiency_of_an_ideal_solar_cell_0.5_μm_thick_by_direct_absorption_percent": 0.0}, "ground_state": {"method": "r²SCAN", "program": "dft", "energy_above_hull_meV_per_atom": 0, "magnetic_order": "antiferromagnetic", "kind_of_order_is_decided_in_this_method": false}, "notes_on_the_results": {"notes": ["Every transition is moved up by 1.08 eV, which makes the least direct gap 5.20 eV, as in HSE06. That is also its band gap.", "The transition across r²SCAN's least direct gap, at a point near k = (0, 0.4, 0), is weak: its Kane energy 2|p|²/m is 0.02 eV, as a mean over polarisations. The first transition at that point whose mean Kane energy is 1 eV or more lies 1.02 eV higher.", "Some polarisation reaches 1 per μm at 5.30 eV, and at 5.39 eV all of them do, a spread of 0.09 eV. The first polarisation lies at 20° from a and the last at 9° from c, 79° apart.", "Up to 12 eV, the mean ε₂, smoothed, has peaks of 7.8 at 6.3 eV and 4.8 at 10.4 eV.", "The remaining notes are on the crystal's structure and ground state.", "Learned potentials relaxed some other structures of this formula and put them higher, and DFT didn't calculate them, so one may still be lower.", "The magnetic order is undecided, since the lowest states are too close to rank with confidence."]}, "run_times": {"this_property": ["HSE06 single point with band energies (24 atoms, 16 k-points, bands at 5 k-points, spin-polarised): 2.0 min on 16 vCPUs (AMD EPYC).", "r²SCAN single point with independent-particle optics, 2 runs (24 atoms, 5×5×5 k-mesh, spin-polarised): 2.0 min (1 k-point for the optics, 86 empty bands) and 26 min (115 empty bands) on 16 vCPUs (AMD EPYC).", "Together these used 7.9 vCPU-hours."]}}